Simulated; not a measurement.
{"material": "amorphous SiO₂/largely crystalline HfO₂ with an oxide layer of 50% Tb and 50% W", "family": "dipole layers between amorphous silica and largely crystalline hafnia", "design": {"dopant": "W", "codopant": "Tb", "share": 50}, "added_cations_1e14_per_cm2": {"Tb": 3.63, "W": 3.63}, "method": "Learned potentials made this structure. NEP89 quenched the two films, and PET-MAD relaxed them, and then, with every mass set to 25 u, melted the middle of the stack at 5000 K, held it at 3200 K for 4.5 ps, cooled it to 1400 K in 9 ps and then to 100 K, and relaxed it. r²SCAN in our DFT code at 500 eV (PAW, Γ point, dipole correction) then relaxed it for up to 12 steps, towards 0.12 eV/Å. Atoms tagged 0 stayed where the potentials put them, and those tagged 2 moved as one body. The undoped stacks' and crystalline oxides' values were calculated beforehand in our DFT code, with the same PAW files. A threshold shift is the vacuum step of a blank, which is the same stack with a layer of HfO₂, less this stack's. The learned potential is poor for open 4f shells, so it melted Y in place of Tb, and only the DFT relaxation tells the two apart. There Tb is trivalent, with its 4f electrons held in the core, so their levels are left out of the gap.", "check_against_measurements": "This method missed its check: for six elements, differences between mean shifts were 0.32 V off, where 0.25 was allowed and predicting no change gives 0.44. That supports a large change's direction, and not its size. The other quantities are unchecked. No measured shift was compared for Tb. No measured shift was compared for W.", "limits": "There is no silicon channel, gate metal or fixed charge, and the layer was put at the interface by hand. The potentials have no explicit long-range electrostatics. PET-MAD's energies favour large dipoles more than r²SCAN's do, so it probably exaggerates differences between layers. The slab's free faces can set its gap. The melt's height is fixed by an assumed volume for each oxide, which the added thickness mostly repeats.", "note": "This is one small glass. Its step scatters from glass to glass by 0.6 to 1.2 V, depending on the layer, so only the mean of many is a prediction. A state's shares are as our DFT code divides it among the atoms, and another division would give other shares.", "caution": "Some of these results are doubtful; see the notes after them.", "zero_of_the_shifts": "The blank only adds HfO₂ to HfO₂, which should shift nothing, yet its vacuum step lies 0.26 ± 0.05 V from that of the stack with no layer, for an unknown cause. So the zero of these shifts is unsure by about that much, and those from the blank were mostly more negative than the measured ones. This layer's mean shift is negative from the blank and positive from the stack with no layer, so the calculation doesn't show which way it moves a threshold.", "threshold_shift_of_all_cells_V": {"mean": -0.208, "standard_error": 0.063, "cells": 125, "mean_from_the_stack_with_no_layer": 0.048}, "r2SCAN": {"vacuum_step_hafnia_less_silica_eV": -0.334, "slab_gap_eV": 2.829, "highest_filled_state_shares": {"O": 0.96, "Si": 0.0, "Hf": 0.04, "W": 0.0, "Tb": 0.0}, "lowest_empty_state_shares": {"O": 0.38, "Si": 0.01, "Hf": 0.05, "W": 0.56, "Tb": 0.01}, "threshold_shift_V": -1.061, "largest_force_left_eV_per_angstrom": 0.529, "dopants": {"Tb": {"effective_coordination_number": 5.6, "oxygen_bond_angstrom": 2.297, "share_of_its_oxygens_on_Si": 0.39, "share_of_its_oxygens_on_Hf": 0.43}, "W": {"effective_coordination_number": 4.12, "oxygen_bond_angstrom": 1.813, "share_of_its_oxygens_on_Si": 0.18, "share_of_its_oxygens_on_Hf": 0.47}}, "Si_O_Si_bridges": 42, "oxygens_on_one_Si": 12, "O_O_bonds": 0}, "structure_from_the_learned_potentials": {"cell_angstrom": [10.5, 10.5, 30.0], "elements": "O O Si O Si O O O O O Si Si O O O O O O O Si O O Si O O O O O Si O O O O Si O Si O Si O O Si O O O Si O O O Si O Si Si Si Si Si O O O O O O O O O Si Si Si Si O Si O Si O O O Hf O O O O O O O Hf Hf O O O O O Hf Hf O O O O O O Hf Hf O O Hf O Hf O O Hf Hf O Hf Hf O O Hf O Hf O O Hf O O O O O O Hf O Hf O O Hf O O O Hf O Hf Hf O O Hf Hf O O O O O O O O O O O W O O O Tb W W Tb O O Tb Tb W O O O", "tags": "11101100100001111100010011001010101110101001101101000000001100000111111121221212111222211121221111211111122112211222122221212222112211121122211211111111111111111111111111", "positions_angstrom": [[2.228, 3.711, 12.018], [10.209, 4.669, 9.56], [1.328, 0.692, 9.363], [2.556, 7.418, 8.744], [2.645, 2.143, 11.887], [9.809, 5.111, 14.007], [2.048, 0.667, 7.917], [3.734, 3.728, 5.983], [1.348, 9.632, 9.856], [0.396, 8.59, 7.699], [4.088, 7.032, 8.393], [5.14, 9.681, 6.864], [4.251, 5.845, 7.306], [3.459, 9.867, 13.612], [5.711, 0.648, 14.418], [8.555, 10.489, 15.732], [0.121, 7.302, 9.863], [0.804, 5.737, 11.756], [7.866, 5.01, 7.594], [4.957, 4.532, 6.668], [5.914, 10.472, 8.066], [10.365, 1.397, 9.2], [1.022, 4.642, 8.557], [4.654, 8.32, 7.603], [8.247, 10.48, 9.289], [6.448, 8.961, 10.305], [7.579, 8.41, 7.895], [7.849, 2.363, 8.333], [5.474, 9.072, 17.049], [9.134, 9.117, 5.822], [5.058, 3.031, 16.706], [1.551, 3.405, 7.645], [8.436, 2.137, 10.859], [1.189, 8.236, 9.047], [5.631, 8.728, 12.943], [10.176, 5.939, 10.625], [6.276, 6.707, 11.602], [7.139, 3.821, 8.413], [3.304, 6.183, 12.014], [9.204, 5.132, 5.451], [2.264, 5.202, 11.324], [6.347, 9.361, 5.789], [3.873, 10.435, 6.191], [2.229, 4.95, 9.668], [6.674, 8.301, 11.758], [7.524, 7.031, 5.708], [6.966, 4.563, 9.871], [2.179, 1.512, 10.478], [2.306, 0.413, 6.333], [5.129, 8.884, 15.46], [7.704, 5.474, 6.046], [7.001, 9.549, 8.889], [0.225, 5.644, 5.839], [2.143, 3.384, 6.103], [7.676, 8.526, 6.269], [5.615, 3.677, 7.884], [6.231, 4.824, 5.639], [2.024, 1.841, 5.6], [4.916, 6.379, 9.611], [6.742, 2.691, 12.8], [0.423, 7.21, 5.383], [0.58, 5.734, 7.432], [1.295, 9.807, 5.667], [1.266, 4.502, 5.274], [0.193, 8.676, 6.107], [5.862, 5.494, 10.576], [8.11, 1.873, 12.433], [8.752, 1.495, 9.427], [9.296, 2.396, 13.353], [5.226, 3.187, 12.722], [4.253, 2.055, 12.07], [4.979, 9.774, 14.096], [9.171, 6.942, 22.891], [2.63, 9.84, 16.23], [7.421, 9.694, 24.665], [5.674, 8.405, 24.285], [9.64, 2.973, 20.465], [2.176, 4.422, 22.702], [0.902, 1.68, 18.269], [3.925, 2.011, 24.724], [8.119, 4.116, 18.843], [2.32, 3.616, 15.707], [9.086, 10.476, 19.065], [9.177, 3.163, 24.289], [0.423, 0.578, 23.191], [5.679, 4.413, 22.705], [0.427, 2.012, 24.718], [0.674, 0.422, 21.097], [0.423, 4.901, 18.765], [7.402, 5.369, 21.068], [9.172, 8.406, 24.284], [9.371, 4.986, 20.403], [3.918, 9.696, 24.659], [7.422, 7.254, 24.712], [3.752, 0.658, 20.981], [0.464, 9.205, 17.453], [2.346, 3.324, 19.675], [3.153, 4.758, 17.799], [7.423, 5.822, 23.185], [9.999, 0.447, 17.184], [6.276, 2.469, 19.945], [1.852, 1.591, 13.19], [2.223, 5.42, 20.015], [8.526, 2.0, 17.582], [1.798, 8.905, 20.8], [3.92, 7.256, 24.711], [3.923, 4.451, 24.657], [2.017, 1.368, 20.078], [1.78, 10.49, 14.464], [0.419, 9.697, 24.656], [3.921, 5.825, 23.185], [8.901, 9.585, 13.963], [0.05, 8.35, 20.925], [7.427, 2.01, 24.726], [3.924, 0.578, 23.197], [0.425, 4.452, 24.653], [8.768, 9.116, 20.523], [5.677, 9.664, 22.707], [2.174, 6.944, 22.887], [5.677, 3.16, 24.292], [2.176, 1.692, 22.903], [0.299, 9.574, 13.647], [5.673, 6.938, 22.895], [2.264, 10.011, 19.191], [2.17, 9.668, 22.701], [9.175, 4.417, 22.702], [2.176, 3.164, 24.287], [5.676, 1.689, 22.91], [7.125, 6.93, 18.738], [10.248, 3.818, 16.396], [9.174, 1.692, 22.905], [7.425, 0.575, 23.198], [6.834, 8.56, 20.007], [0.6, 5.695, 21.131], [7.44, 3.633, 15.816], [2.172, 8.408, 24.281], [4.205, 8.628, 17.97], [5.75, 4.386, 20.497], [0.422, 5.827, 23.18], [7.428, 4.45, 24.66], [9.167, 9.667, 22.705], [8.269, 1.92, 19.651], [1.371, 3.554, 17.724], [0.424, 7.256, 24.707], [5.751, 5.529, 18.913], [5.841, 0.086, 17.631], [2.1, 7.155, 16.724], [8.133, 8.233, 12.452], [6.75, 8.139, 17.265], [9.062, 7.626, 14.628], [8.886, 6.991, 19.647], [8.289, 5.928, 17.059], [5.198, 4.486, 11.675], [4.577, 5.894, 15.681], [8.56, 4.192, 17.039], [3.978, 5.383, 21.0], [8.843, 5.978, 11.532], [7.089, 5.788, 13.906], [6.732, 1.466, 16.101], [8.681, 6.327, 13.436], [3.964, 4.314, 16.212], [5.629, 10.476, 20.066], [7.948, 0.289, 12.685], [4.625, 3.923, 14.051], [4.863, 6.169, 13.478], [0.483, 3.151, 14.252], [2.265, 8.642, 17.553], [7.576, 0.428, 21.025], [0.599, 1.238, 15.594], [2.311, 7.402, 19.482]]}, "structure_after_r2SCAN": {"cell_angstrom": [10.5, 10.5, 30.0], "elements": "O O Si O Si O O O O O Si Si O O O O O O O Si O O Si O O O O O Si O O O O Si O Si O Si O O Si O O O Si O O O Si O Si Si Si Si Si O O O O O O O O O Si Si Si Si O Si O Si O O O Hf O O O O O O O Hf Hf O O O O O Hf Hf O O O O O O Hf Hf O O Hf O Hf O O Hf Hf O Hf Hf O O Hf O Hf O O Hf O O O O O O Hf O Hf O O Hf O O O Hf O Hf Hf O O Hf Hf O O O O O O O O O O O W O O O Tb W W Tb O O Tb Tb W O O O", "tags": "11101100100001111100010011001010101110101001101101000000001100000111111121221212111222211121221111211111122112211222122221212222112211121122211211111111111111111111111111", "positions_angstrom": [[2.133, 3.62, 12.026], [10.205, 4.642, 9.545], [1.292, 0.678, 9.329], [2.556, 7.418, 8.744], [2.558, 2.058, 11.833], [9.594, 4.803, 13.843], [2.048, 0.667, 7.917], [3.734, 3.728, 5.983], [1.324, 9.635, 9.854], [0.396, 8.59, 7.699], [4.088, 7.032, 8.393], [5.14, 9.681, 6.864], [4.251, 5.845, 7.306], [3.319, 9.781, 13.313], [5.617, 0.326, 14.258], [8.345, 10.123, 15.5], [0.14, 7.282, 9.852], [0.784, 5.698, 11.756], [7.866, 5.01, 7.594], [4.957, 4.532, 6.668], [5.914, 10.472, 8.066], [10.331, 1.373, 9.145], [1.022, 4.642, 8.557], [4.654, 8.32, 7.603], [8.208, 10.487, 9.349], [6.387, 8.809, 10.186], [7.579, 8.41, 7.895], [7.849, 2.363, 8.333], [5.158, 8.56, 16.692], [9.134, 9.117, 5.822], [4.836, 2.642, 16.498], [1.551, 3.405, 7.645], [8.473, 2.141, 10.881], [1.189, 8.236, 9.047], [5.414, 8.543, 12.675], [10.181, 5.922, 10.605], [6.239, 6.528, 11.574], [7.139, 3.821, 8.413], [3.301, 6.066, 12.094], [9.204, 5.132, 5.451], [2.247, 5.13, 11.365], [6.347, 9.361, 5.789], [3.873, 10.435, 6.191], [2.216, 4.927, 9.693], [6.571, 8.137, 11.625], [7.524, 7.031, 5.708], [6.964, 4.526, 9.87], [2.155, 1.553, 10.364], [2.306, 0.413, 6.333], [4.851, 8.447, 15.061], [7.704, 5.474, 6.046], [7.001, 9.549, 8.889], [0.225, 5.644, 5.839], [2.143, 3.384, 6.103], [7.676, 8.526, 6.269], [5.615, 3.677, 7.884], [6.231, 4.824, 5.639], [2.024, 1.841, 5.6], [4.871, 6.332, 9.607], [6.635, 2.603, 12.718], [0.423, 7.21, 5.383], [0.58, 5.734, 7.432], [1.295, 9.807, 5.667], [1.266, 4.502, 5.274], [0.193, 8.676, 6.107], [5.77, 5.372, 10.546], [7.877, 1.637, 12.316], [8.738, 1.498, 9.429], [9.026, 1.683, 13.444], [5.114, 3.107, 12.613], [4.148, 1.928, 12.067], [4.796, 9.554, 13.822], [8.986, 6.441, 22.55], [2.222, 9.103, 15.748], [7.236, 9.194, 24.323], [5.489, 7.905, 23.944], [9.483, 2.51, 20.155], [1.991, 3.921, 22.36], [0.722, 1.199, 17.955], [3.74, 1.511, 24.382], [7.928, 3.686, 18.536], [2.176, 3.232, 15.432], [8.888, 10.01, 18.764], [8.992, 2.662, 23.948], [0.238, 0.077, 22.849], [5.494, 3.913, 22.363], [0.242, 1.511, 24.377], [0.488, -0.062, 20.752], [0.193, 4.382, 18.456], [7.206, 4.887, 20.736], [8.987, 7.906, 23.942], [9.186, 4.525, 20.095], [3.734, 9.195, 24.318], [7.238, 6.754, 24.37], [3.546, 0.123, 20.662], [0.172, 8.678, 17.25], [2.171, 2.822, 19.359], [2.918, 4.335, 17.578], [7.238, 5.322, 22.843], [9.811, -0.024, 16.911], [6.112, 1.983, 19.585], [1.666, 1.388, 12.993], [2.043, 4.914, 19.697], [8.404, 1.56, 17.334], [1.645, 8.424, 20.439], [3.735, 6.756, 24.369], [3.738, 3.951, 24.315], [1.83, 0.854, 19.728], [1.555, 10.137, 14.124], [0.234, 9.197, 24.314], [3.736, 5.324, 22.843], [8.756, 9.606, 13.614], [-0.108, 7.894, 20.578], [7.242, 1.509, 24.384], [3.739, 0.077, 22.856], [0.24, 3.952, 24.311], [8.591, 8.612, 20.201], [5.492, 9.164, 22.365], [1.989, 6.444, 22.546], [5.492, 2.66, 23.95], [1.991, 1.192, 22.561], [0.102, 9.465, 13.044], [5.488, 6.438, 22.553], [2.104, 9.512, 18.814], [1.986, 9.167, 22.36], [8.99, 3.916, 22.36], [1.991, 2.663, 23.946], [5.491, 1.188, 22.568], [6.928, 6.491, 18.379], [10.088, 3.349, 16.11], [8.989, 1.192, 22.564], [7.24, 0.074, 22.856], [6.627, 8.107, 19.628], [0.412, 5.228, 20.792], [7.249, 3.239, 15.619], [1.987, 7.908, 23.939], [3.862, 8.004, 17.473], [5.568, 3.92, 20.153], [0.237, 5.326, 22.838], [7.243, 3.95, 24.318], [8.982, 9.167, 22.363], [8.124, 1.436, 19.386], [1.199, 3.073, 17.434], [0.239, 6.756, 24.365], [5.581, 5.068, 18.573], [5.486, -0.442, 17.328], [1.633, 6.518, 16.407], [7.966, 8.109, 12.415], [6.458, 7.656, 16.88], [9.269, 7.541, 14.389], [8.675, 6.55, 19.333], [8.185, 5.549, 16.74], [5.043, 4.28, 11.472], [4.416, 5.61, 15.699], [8.428, 3.815, 16.774], [3.804, 4.917, 20.655], [8.832, 5.976, 11.465], [7.03, 5.855, 13.94], [6.534, 1.083, 16.014], [8.653, 6.227, 13.378], [3.796, 3.97, 15.987], [5.446, 10.042, 19.749], [7.552, 0.058, 12.255], [4.539, 3.828, 13.951], [4.823, 6.272, 13.635], [0.276, 2.844, 14.03], [1.916, 8.011, 17.192], [7.407, -0.057, 20.715], [0.437, 0.794, 15.329], [2.067, 6.89, 19.104]]}, "notes_on_the_results": {"known_limit": "Where our DFT code holds a lanthanide's 4f shell in the core, it uses pslibrary's PAW files with an added f projector. That projector was set by agreement with VASP, so a repeat in VASP isn't wholly independent. "}, "run_times": ["melt and quench of 2 cells with the learned potential PET-MAD, 64 runs (170 atoms): 2,822 to 5,839 s each on 4 vCPUs (AMD EPYC, Intel Xeon).", "r²SCAN relaxation in our DFT code, 128 runs (170 atoms): 163 to 1,241 s each on 16 vCPUs (AMD EPYC, Intel Xeon).", "HSE06 single point in our DFT code, 3 runs (170 atoms): 606 to 1,069 s each on 16 vCPUs (AMD EPYC, Intel Xeon)."]}